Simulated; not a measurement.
{"property": "core-level binding energies and their shifts (XPS)", "surface": "Si₀.₅Ge₀.₅(100)-(2×1), with one H on each dimer atom", "species": "What this step leaves on the surface.", "step": "Ligand exchange on a hydrogen-ended face, on Si₀.₅Ge₀.₅(100)-(2×1), with one H on each dimer atom: MgCp₂ binds at Si–H and loses Cp as CpH", "equation": "Si–H* + MgCp₂ → Si–Mg(C₅H₅)* + CpH", "notation": "A star marks what is bound to the surface. Cp is cyclopentadienyl.", "molecules": ["MgCp₂, bis(cyclopentadienyl)magnesium", "CpH, cyclopentadiene"], "structure_from": "r²SCAN+rVV10 in our DFT code relaxed it, after a search with a learned potential. In that functional the step's energy is +0.70 eV, where a negative one is downhill. That doesn't show that the step occurs, and the product may have lower forms.", "series": ["Core levels after a step on several surfaces: MgCp₂ binds at X–H and loses Cp as CpH, changing the surface"], "slab": "The slab was cut from the bulk crystal, with 7 atomic layers and an H-capped back. The lowest 2 layers and their H are held. Here its cell has 28 Si, 28 Ge, 28 H, Mg and 5 C in all, on 1.22 nm², which makes 0.82 of the added species per nm². The alloy is one random arrangement, with each layer half Ge and every dimer Si–Ge, whereas Ge gathers at a real face.", "definition": "A binding energy is the energy that takes one electron out of that atom's core shell, with the other electrons relaxed and the nuclei held, as in the main line of an X-ray photoelectron spectrum (XPS). It counts from the clean face's vacuum level, with the substrate's own lines held where they are on the clean face, as spectra are aligned in practice. A measured spectrum counts from the sample's Fermi level, and so lies several eV lower, so it's the distances between the lines here, the substrate's included, that compare with one. A shift is this line less the other, so that a positive one is a higher binding energy. Its initial-state part is the change in the depth of the shell's Kohn–Sham level without a hole, and its final-state part is the rest, which is negative where the hole is better screened. Satellites, multiplets and vibrations are left out.", "method": "Plane-wave PAW DFT in VASP 6.6.1, in r²SCAN, HSE06 and PBEsol, all on that one structure, with a cutoff of 450 eV, real-space projectors, Gaussian smearing of 0.05 eV, a shifted 2×2 mesh, and the Coulomb kernel cut off across the vacuum. The PAW files are Si_GW, Ge_d, H, Mg_GW and C. Each energy is the difference of two self-consistent total energies, with and without the hole (ΔSCF). The hole is spherical and has no spin, and the rest of the core is frozen. The runs have no spin. The electron leaves the slab. Our own classical correction turns the thin slab, with a hole in every cell, into a thick solid with one hole. It treats the hole as a charge in a layered dielectric (after Komsa and Pasquarello, Phys. Rev. Lett. 110, 095505, 2013), whose permittivity is the slab's own answer to a field in r²SCAN. With a hole the bands' fillings are held, with few or no empty bands, so VASP's warnings of too few bands and of their order are expected. The energy is minimised until a step gains under 3 meV, or for at most 16 steps (twice, if those still gain over 30), in PBEsol from the ground state's orbitals, and then in each other functional from the last one's. That aims at the state which grows out of the ground state, though where the hole pulls an empty level down, electrons can drift into it. Ge's 3d shell is in the valence, so a hole in its 3p shell stands in for one in 3d. HSE06 took one point of that mesh, plus r²SCAN's change from there to the whole mesh. Charges are Bader's, from critic2, and count the hole's own. They're only a rough guide to a shift, since a hole makes its atom's basin swell, and the border between two atoms of one element moves easily. So a species' gain of Bader electrons overstates what the hole draws from the slab, most of all where its atom is bonded to the surface. A bond here is a distance within about 0.4 Å of the sum of two covalent radii.", "scale": "The calculation gives only differences, so each functional is made to match one measured line of each element, which no shift depends on: Mg 2p3/2 at 49.5 eV from the Fermi level in magnesium (as given by the X-Ray Data Booklet), with HSE06 made to match r²SCAN on MgCp2 gas instead; C 1s at 290.84 eV in CH4 gas (as given by Wang and Chong, 2025); Si 2p3/2 at 107.1 eV in SiH4 gas (our estimate from the 107.3 eV that Ozaki et al., 2016 give for Si 2p, which we take for the doublet's centre); Ge 3d5/2 at 36.85 eV in GeH4 gas (our estimate from the unresolved doublet's 36.9 eV in Perry and Jolly, 1973, on a later calibration). ", "known_errors": "Our lab check was on bare and ended faces of Si, Ge, diamond and SiC, small organic molecules on Si and Ge, and bare III–V faces. r²SCAN missed 31 measured shifts between two lines of one element in one sample by 0.12 eV on average, or 25% of their mean size (HSE06 by 0.12 eV and PBEsol by 0.14 eV), and by 0.6 at most, and had the right sign in 24 of the 25 of 0.2 eV or more. It missed 6 distances between lines of unlike elements by 0.17 eV on average, or 0.06% (HSE06 by 0.16 eV and PBEsol by 0.24 eV), and by 0.3 at most. In a change of those from one species or surface to another it missed by 0.23 eV, or 25% of the changes' mean size. That met our own marks. It had no case like this one, with such a species on this sort of substrate, so these values' errors may be larger. The scale of Mg is set in a metallic crystal, and carries over to other materials less well. On such scales r²SCAN's binding energies of gases were off from measurements by -0.1 to +0.1 eV for Sn, -1.2 to -0.3 eV for Ti, -1.1 to -0.3 eV for Cr, +0.3 to +0.4 eV for Fe and +0.2 to +0.9 eV for Co (at most 0.3%), and no other element was tested. A distance between such a line and another element's has that error too, and shifts between like compounds should be surer. On the molecules by which we chose the PAW files, r²SCAN's shifts differed on average from those of all-electron PySCF, whose whole core relaxes, by 0.29 eV for Mg (12%; 4 molecules; 0.07 eV in the final-state part alone), 0.05 eV for C (1%; 10 molecules; 0.03 eV in the final-state part alone), 0.18 eV for Si (7%; 6 molecules; 0.11 eV in the final-state part alone) and 0.04 eV for Ge (1%; 5 molecules; 0.10 eV in the final-state part alone). In tests on a few insulators and semiconductors, a line moved by 0.03 eV on average and 0.16 at most with the holes twice as far apart, at the same coverage (21 holes, in PBEsol); by 0.03 eV on average and 0.10 at most with a thicker slab (9 holes, in PBEsol); by 0.01 eV on average and 0.08 at most with a finer k-mesh (15 holes, in PBEsol); by 0.03 eV on average and 0.13 at most with a cutoff of 600 eV and exact projectors (9 holes, in r²SCAN). Between our thin slabs of one compound, the distance of the substrate's own lines from each other varies by up to about 0.4 eV (0.7 in SrTiO₃). No shift of a surface species from a free molecule was checked against measurements, and such a one also has the error of the face's vacuum level. The lines are for this coverage, and include the field of the species in the other cells. In three PBEsol tests outside metals, a quarter of the coverage moved a line by 0.14 to 0.37 eV, or 14 to 27% of the species' change to the vacuum level. A line also depends on its structure: bonds 0.02 Å shorter moved one molecule's Hf 4f by 0.22 eV.", "substrate": {"about": "Its own lines are of a hole on one atom near the clean slab's middle, which is only 4 Å under its outermost atoms, moved by their initial-state shifts to the mean of that element's atoms there.", "binding_energy_eV": {"Si 2p3/2": {"r²SCAN": 103.95, "HSE06": 104.0, "PBEsol": 104.08}, "Ge 3d5/2": {"r²SCAN": 33.63, "HSE06": 33.68, "PBEsol": 33.69}}, "standard_deviation_of_those_atoms'_levels_in_r²SCAN_eV": {"Si": 0.18, "Ge": 0.12}, "electronic_permittivity_in_the_slab's_middle_in_r²SCAN": 12.3, "change_of_the_vacuum_level_from_the_clean_face's_in_r²SCAN_eV": -0.29}, "lines": [{"line": "Mg 2p3/2", "atom": "Mg1", "which_is": "Mg in C5H5Mg, bonded to 5 C, and to Si of the surface", "atoms_like_it_with_itself": 1, "bond_lengths_ang": {"C": [2.3, 2.3, 2.3, 2.3, 2.3], "surface Si": [2.55]}, "height_over_the_clean_face's_outermost_heavy_atom_ang": 2.4, "binding_energy_eV": {"r²SCAN": 55.3, "HSE06": 55.34, "PBEsol": 55.13}, "shifts": [{"from": "free MgCp2's Mg bonded to 10 C", "eV": {"r²SCAN": -1.37, "HSE06": -1.33, "PBEsol": -1.37}, "initial-state_part_in_r²SCAN_eV": 0.65, "final-state_part_in_r²SCAN_eV": -2.02}], "in_r²SCAN": {"bader_charge_without_and_with_the_hole_e": [1.52, 1.4], "species'_gain_of_bader_electrons_with_the_hole": 0.79, "correction_for_the_hole's_images_already_included_eV": 2.89}}, {"line": "C 1s", "atom": "C2", "which_is": "C in C5H5Mg, bonded to H, 2 C and Mg", "atoms_like_it_with_itself": 5, "bond_lengths_ang": {"H": [1.08], "C": [1.42, 1.42], "Mg": [2.3]}, "height_over_the_clean_face's_outermost_heavy_atom_ang": 3.8, "binding_energy_eV": {"r²SCAN": 289.45, "HSE06": 289.49, "PBEsol": 289.48}, "shifts": [{"from": "free MgCp2's C bonded to H, 2 C and Mg", "eV": {"r²SCAN": -0.52, "HSE06": -0.52, "PBEsol": -0.6}, "initial-state_part_in_r²SCAN_eV": 0.67, "final-state_part_in_r²SCAN_eV": -1.19}], "in_r²SCAN": {"bader_charge_without_and_with_the_hole_e": [-0.29, -1.3], "species'_gain_of_bader_electrons_with_the_hole": 0.18, "correction_for_the_hole's_images_already_included_eV": 3.19}}, {"line": "Si 2p3/2", "atom": "Si3", "which_is": "surface Si bonded to 3 Ge, and to Mg of the species", "atoms_like_it_with_itself": 1, "bond_lengths_ang": {"Ge": [2.4, 2.41, 2.46], "species Mg": [2.55]}, "height_over_the_clean_face's_outermost_heavy_atom_ang": 0.1, "binding_energy_eV": {"r²SCAN": 103.63, "HSE06": 103.71, "PBEsol": 103.83}, "shifts": [{"from": "the substrate's own line", "eV": {"r²SCAN": -0.32, "HSE06": -0.29, "PBEsol": -0.26}, "initial-state_part_in_r²SCAN_eV": -0.31, "final-state_part_in_r²SCAN_eV": -0.01}], "in_r²SCAN": {"bader_charge_without_and_with_the_hole_e": [-0.23, -0.89], "correction_for_the_hole's_images_already_included_eV": 2.45}}], "agreement_of_the_functionals": {"shifts_whose_sign_they_agree_on": 3, "shifts_whose_sign_they_disagree_on": 0, "their_mean_span": "0.06 eV, or 9% of the shifts' mean size"}, "clean_face's_top_atoms'_binding_energies_in_r²SCAN_eV": ["Si bonded to H and 3 Ge, 0.0 Å deep: 104.17", "Si bonded to H, Si and 2 Ge, 0.1 Å deep: 104.14", "Si bonded to H, 2 Si and Ge, 0.1 Å deep: 104.13", "Si bonded to Si and 3 Ge, 1.3 Å deep: 103.95"], "structure": {"about": "In Å, with z along the outward normal. The atoms with lines are numbered, and the rest of the species and the slab's nearest atoms follow.", "cell_ang": [[11.067, 0.0, 0.0], [0.0, 11.067, 0.0], [0.0, 0.0, 25.0]], "atoms": ["Mg1 0.00 0.00 0.00", "C2 1.55 -0.87 1.46", "Si3 -0.52 0.97 -2.30", "C -0.48 -0.12 2.25", "C 0.89 0.21 2.11", "C 0.58 -1.87 1.20", "C -0.67 -1.41 1.69", "H -1.24 0.48 2.72", "H 1.36 1.12 2.46", "H 2.60 -0.92 1.23", "H 0.76 -2.83 0.73", "H -1.60 -1.96 1.66", "Ge 1.24 1.92 -3.60", "Ge -1.43 -0.78 -3.70", "Ge -2.26 2.71 -2.41", "H 2.82 -2.53 -0.95", "H -2.87 -2.04 -0.94", "H 0.16 -5.12 -1.07", "H -2.72 3.12 -0.99"]}, "run_times": ["the ground state of a slab in VASP, in PBEsol and then r²SCAN, with its answer to a field (90 atoms): 824 s on 16 vCPUs (AMD EPYC).", "the ground state of a slab in VASP, in PBEsol and then r²SCAN and then HSE06 (90 atoms): 957 s on 16 vCPUs (AMD EPYC).", "a core hole of a slab in VASP, in PBEsol and then r²SCAN, 3 runs (90 atoms): 369 to 501 s each on 16 vCPUs (AMD EPYC, Intel Xeon).", "a core hole of a slab in VASP, in PBEsol and then r²SCAN and then HSE06, 3 runs (90 atoms): 695 to 1,277 s each on 16 vCPUs (AMD EPYC)."]}